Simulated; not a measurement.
{"formula": "La4Rh2Sn", "space_group": "Cc", "property": "Mössbauer parameters", "of": {"nucleus": "119Sn"}, "method": {"name": "r²SCAN", "program": "dft", "known_error": "In our tests its isomer shifts missed 27 measured ones by 0.12 mm/s on average, and its splittings were typically a quarter off, and too large for tin(II)."}, "notes": ["The parameters are for atoms at rest. Velocities are for the γ ray of 23.87 keV. The splitting has the sign of eQVzz, for the excited level's tabulated quadrupole moment Q of −132 mb (Stone, IAEA, INDC(NDS)-0833, 2021).", "The isomer shift is against CaSnO₃ or SnO₂, from the density at the nucleus by a straight line that is fitted to the measured shifts of 27 sites. How well it ranks similar crystals hasn't been tested.", "Spin–orbit coupling is left out, which can move the gradients at and beside Sn. In our tests it moved some heavy elements' by next to nothing, and Bi's in Bi₂Se₃ by over half."], "values": {"sites": {"Sn": {"isomer_shift_mm_per_s": 1.89, "quadrupole_splitting_mm_per_s": 0.85, "Vzz_1e21_V_per_m2": -9.62, "asymmetry": 0.65, "Vzz_axis": "at 90° to its shortest bond (to Rh)"}}}, "structure": {"cell": {"a": 8.785, "b": 15.785, "c": 7.2, "beta": 127.07}, "sites": [["La", "4a", 0, 0.0208, 0], ["La", "4a", 0.0133, 0.4223, 0.3637], ["La", "4a", 0.0699, 0.2154, 0.6446], ["La", "4a", 0.2563, 0.2169, 0.2972], ["Rh", "4a", 0.3067, 0.093, 0.0197], ["Rh", "4a", 0.4096, 0.336, 0.7038], ["Sn", "4a", 0.1603, 0.3871, 0.9664]], "relaxed_in": "r²SCAN", "starting_structure": "a calculated one from the Alexandria database"}, "ground_state": {"method": "r²SCAN", "program": "dft", "energy_above_hull_meV_per_atom": 64, "magnetic_order": "none"}, "notes_on_the_results": {"notes": ["By Löwdin's projections, Sn's valence shell holds 1.38 s and 3.06 p electrons, of which the p orbital along the axis of Vzz holds 1.05 electrons, and the two across it 1.01 each on average. These counts move charge from anions to cations, so they compare only between sites with like neighbours, and to about 0.03 electron. In our tests an imbalance of under 0.2 electron followed the gradient poorly. In a few test crystals an s electron was worth about +3.6 mm/s of shift, and a p electron −0.4."]}, "run_times": {"this_property": ["r²SCAN single point with electric field gradients, 2 runs (14 atoms): 21 s (245 k-points) and 1.7 min (504 k-points) on 16 vCPUs.", "r²SCAN single point (14 atoms, 245 k-points): 51 s on 16 vCPUs (Intel Xeon).", "Together these used 46 vCPU-minutes."]}}